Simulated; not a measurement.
{"formula": "Mn2Fe5SiB2", "space_group": "P4/mbm", "property": "plasma frequency and Fermi velocity", "method": {"name": "r²SCAN", "program": "The DFT code and BoltzTraP2 26.3.1", "known_error": "In our tests on 28 metals, its plasma frequencies missed the measured ones by 13% in the median and were mostly too high, most of all in the magnets Fe and FeSn, at 1.7 and 2.6 times the measured."}, "notes": ["BoltzTraP2 interpolated the bands from 270 irreducible k-points. The sums over the Fermi surface are at 300 K, without spin–orbit coupling. The plasma frequency is Drude's, unscreened. All electrons are taken to have one mean free path λ, which isn't calculated. Correlations that make electrons heavier are left out.", "These are the figures of the magnetic order that is given, and can change much with that order.", "The remaining notes are on the crystal's structure and ground state.", "r²SCAN puts the magnetic metals Cr, Fe and Co too low in energy beside many of their compounds, so one that has been made can seem unstable, most of all where that element is among its competing phases.", "r²SCAN can give a metal moments that are too large, or that the real one lacks, and can choose the wrong order."], "structure": {"cell": {"a": 8.446, "c": 2.836}, "sites": [["Mn", "4g", 0.1718, 0.6718, 0], ["Fe", "2c", 0, 0.5, 0.5], ["Fe", "8j", 0.0698, 0.2103, 0.5], ["Si", "2a", 0, 0, 0], ["B", "4g", 0.3767, 0.8767, 0]], "relaxed_in": "r²SCAN", "starting_structure": "a calculated one from the Alexandria database"}, "values": {"plasma_frequency_eV": 2.26, "rms_fermi_velocity_1e5_m_per_s": 2.52, "resistivity_times_mean_free_path_1e-16_ohm_m2": 26.5, "lowest_plasma_frequency_eV": 1.75, "highest_plasma_frequency_eV": 3.03, "resistivity_times_mean_free_path_along_best_axis_1e-16_ohm_m2": 16.3, "resistivity_times_mean_free_path_along_worst_axis_1e-16_ohm_m2": 38.4, "spin_polarisation_of_current_percent": -14}, "ground_state": {"method": "r²SCAN", "program": "dft", "energy_above_hull_meV_per_atom": 123, "magnetic_order": "ferrimagnetic"}, "notes_on_the_results": {"notes": ["The plasma frequency is 1.75 eV in the ab plane and 3.03 along c, with a root mean square of 2.26.", "The resistivity times λ is 38.4 × 10⁻¹⁶ Ω m² in the ab plane and 16.3 along c, with a harmonic mean of 26.5.", "The mean plasma frequency is 1.49 eV for the majority spin and 1.71 eV for the minority spin, which add in squares. In these sums the two spins have 0.20 and 0.11 states per eV and atom, with root-mean-square velocities of 2.07 and 3.15 × 10⁵ m/s. With one relaxation time, the current's spin polarisation is 14%, in favour of the minority spin."]}, "run_times": {"this_property": ["r²SCAN single point with band energies, 5 runs (20 atoms, 450 k-points, spin-polarised): from 21 s (bands at 122 k-points) to 1.8 min (bands at 320 k-points) on 16 vCPUs, summing to 5.5 min.", "BoltzTraP2, band interpolation and Boltzmann transport, 3 runs (20 atoms, 22 bands): from 5 s (122 irreducible k-points) to 7 s (270 irreducible k-points) on 4 vCPUs (Intel Xeon), summing to 18 s.", "Together these used 89 vCPU-minutes."]}}